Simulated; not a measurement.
{"material": "amorphous SiO₂/largely crystalline HfO₂ with an oxide layer of 75% Ge and 25% Pa", "family": "dipole layers between amorphous silica and largely crystalline hafnia", "design": {"dopant": "Pa", "codopant": "Ge", "share": 75}, "added_cations_1e14_per_cm2": {"Ge": 5.44, "Pa": 1.81}, "method": "Learned potentials made this structure. NEP89 quenched the two films, and PET-MAD relaxed them, and then, with every mass set to 25 u, melted the middle of the stack at 5000 K, held it at 3200 K for 4.5 ps, cooled it to 1400 K in 9 ps and then to 100 K, and relaxed it. r²SCAN at 500 eV (PAW, Γ point, dipole correction) then relaxed it for up to 12 steps, towards 0.12 eV/Å. Atoms tagged 0 stayed where the potentials put them, and those tagged 2 moved as one body. The undoped stacks' and crystalline oxides' values were calculated beforehand in the DFT code, with the same PAW files. A threshold shift is the vacuum step of a blank, which is the same stack with a layer of HfO₂, less this stack's.", "check_against_measurements": "This method missed its check: for six elements, differences between mean shifts were 0.32 V off, where 0.25 was allowed and predicting no change gives 0.44. That supports a large change's direction, and not its size. The other quantities are unchecked. No measured shift was compared for Ge. No measured shift was compared for Pa.", "limits": "There is no silicon channel, gate metal or fixed charge, and the layer was put at the interface by hand. The potentials have no explicit long-range electrostatics. PET-MAD's energies favour large dipoles more than r²SCAN's do, so it probably exaggerates differences between layers. The slab's free faces can set its gap. The melt's height is fixed by an assumed volume for each oxide, which the added thickness mostly repeats.", "note": "This is one small glass. Its step scatters from glass to glass by 0.6 to 1.2 V, depending on the layer, so only the mean of many is a prediction. A state's shares are as the DFT code divides it among the atoms, and another division would give other shares.", "zero_of_the_shifts": "The blank only adds HfO₂ to HfO₂, which should shift nothing, yet its vacuum step lies 0.26 ± 0.05 V from that of the stack with no layer, for an unknown cause. So the zero of these shifts is unsure by about that much, and those from the blank were mostly more negative than the measured ones. This layer's mean shift is negative from the blank and positive from the stack with no layer, so the calculation doesn't show which way it moves a threshold.", "threshold_shift_of_all_cells_V": {"mean": -0.126, "standard_error": 0.066, "cells": 125, "mean_from_the_stack_with_no_layer": 0.135}, "r2SCAN": {"vacuum_step_hafnia_less_silica_eV": -0.811, "slab_gap_eV": 2.966, "highest_filled_state_shares": {"Si": 0.0, "O": 0.95, "Hf": 0.05, "Ge": 0.0, "Pa": 0.0}, "lowest_empty_state_shares": {"Si": 0.0, "O": 0.11, "Hf": 0.01, "Ge": 0.0, "Pa": 0.88}, "threshold_shift_V": -0.436, "largest_force_left_eV_per_angstrom": 0.06, "dopants": {"Ge": {"effective_coordination_number": 4.18, "oxygen_bond_angstrom": 1.77, "share_of_its_oxygens_on_Si": 0.45, "share_of_its_oxygens_on_Hf": 0.45}, "Pa": {"effective_coordination_number": 4.43, "oxygen_bond_angstrom": 2.126, "share_of_its_oxygens_on_Si": 0.11, "share_of_its_oxygens_on_Hf": 0.89}}, "Si_O_Si_bridges": 42, "oxygens_on_one_Si": 12, "O_O_bonds": 0}, "structure_from_the_learned_potentials": {"cell_angstrom": [10.5, 10.5, 29.0], "elements": "Si O O O O O O Si O Si O O Si O Si Si O O O O O O O Si O Si Si Si O Si O O Si O Si O O O Si Si O O O O O O Si Si O O O O O O Si Si O O O O O Si Si O O O O Si O Si O Si Hf O O Hf O O Hf Hf Hf O O Hf O O Hf O O O O O O Hf Hf O O Hf O O O O O O O O Hf O O Hf O O Hf Hf O O Hf O O O O O O Hf O Hf O O O Hf O O O Hf Hf Hf Hf O O O O O Hf Hf O O Ge O Ge O Pa Ge O Ge O O O Pa O O Ge O O O O O O O Ge", "tags": "1110101010101110100110010101011000111110100101100001110011010011010000012111122211122211212122121112111211122212212212112221211112122121212122221111111111111111111111111", "positions_angstrom": [[6.692, 2.421, 13.949], [2.733, 10.464, 10.743], [8.655, 10.011, 13.784], [4.388, 4.452, 6.056], [5.379, 1.545, 14.446], [7.135, 4.186, 5.988], [1.312, 2.093, 11.467], [8.097, 5.47, 6.364], [7.054, 2.382, 12.332], [2.338, 1.19, 5.8], [6.597, 1.578, 9.778], [5.652, 2.505, 7.433], [5.891, 7.582, 9.612], [7.046, 6.468, 9.876], [8.647, 0.36, 15.178], [0.326, 8.301, 8.425], [8.642, 7.87, 11.882], [5.387, 7.601, 8.033], [7.51, 8.94, 6.966], [9.178, 2.269, 10.604], [10.154, 0.564, 15.705], [2.685, 3.723, 7.768], [7.8, 0.941, 7.557], [0.175, 2.816, 10.441], [9.202, 10.196, 5.411], [7.549, 2.486, 10.768], [0.176, 9.542, 5.742], [1.23, 5.185, 11.848], [9.549, 5.746, 5.663], [2.86, 1.503, 11.136], [0.431, 4.386, 10.679], [5.148, 8.707, 5.771], [6.307, 1.23, 8.205], [0.181, 9.492, 7.357], [1.718, 9.246, 10.995], [8.514, 4.228, 16.466], [9.428, 8.33, 9.345], [4.64, 7.34, 10.616], [7.33, 5.109, 9.09], [5.132, 10.328, 6.028], [7.862, 1.749, 14.854], [1.743, 5.409, 5.828], [5.978, 4.854, 8.269], [2.732, 5.689, 11.488], [0.517, 6.892, 7.635], [3.306, 2.196, 9.738], [3.59, 7.05, 11.826], [0.481, 6.482, 6.061], [0.49, 7.967, 5.275], [2.345, 2.781, 5.342], [3.814, 0.568, 5.482], [6.819, 8.862, 10.023], [1.462, 8.594, 9.528], [9.859, 1.778, 13.036], [2.765, 4.144, 6.198], [6.256, 7.944, 6.703], [7.492, 4.011, 10.241], [4.264, 7.058, 13.309], [8.501, 5.274, 7.939], [3.808, 1.813, 12.373], [6.557, 0.323, 5.365], [7.849, 10.387, 6.296], [8.383, 8.776, 10.525], [8.56, 10.324, 11.044], [1.267, 0.123, 5.17], [0.729, 2.429, 9.013], [5.297, 0.058, 7.653], [2.272, 2.344, 8.513], [1.971, 1.234, 7.383], [5.749, 4.013, 6.879], [7.004, 6.656, 6.084], [9.49, 7.07, 13.004], [10.054, 2.246, 23.394], [3.269, 6.477, 19.525], [0.519, 8.261, 16.886], [1.213, 9.509, 19.424], [1.915, 0.664, 20.28], [3.657, 3.994, 23.821], [2.214, 7.493, 22.299], [4.805, 5.742, 23.387], [8.483, 3.711, 18.439], [7.165, 0.651, 20.16], [3.774, 5.067, 17.186], [10.053, 5.745, 23.403], [6.054, 5.744, 21.802], [6.096, 0.492, 23.769], [8.101, 0.28, 18.427], [9.55, 1.833, 18.518], [8.905, 7.496, 23.83], [2.978, 8.881, 18.602], [8.908, 0.501, 23.829], [3.347, 0.803, 15.839], [8.906, 3.993, 23.825], [4.803, 9.24, 23.393], [3.848, 10.449, 17.572], [0.804, 9.238, 21.818], [5.767, 10.076, 17.753], [1.803, 4.564, 16.202], [5.262, 7.141, 17.916], [0.848, 3.996, 23.768], [2.336, 6.635, 15.499], [3.312, 3.429, 15.352], [10.044, 3.816, 19.78], [3.332, 9.242, 22.005], [3.925, 8.618, 16.17], [7.691, 8.562, 18.609], [1.321, 1.421, 16.182], [8.584, 2.246, 22.006], [0.848, 0.495, 23.768], [7.47, 7.495, 22.296], [6.306, 3.833, 14.662], [3.656, 7.493, 23.82], [10.055, 9.244, 23.405], [0.664, 5.51, 19.66], [8.583, 9.247, 22.018], [3.328, 5.743, 22.004], [6.499, 8.419, 16.878], [0.811, 2.244, 21.812], [1.437, 5.791, 17.82], [7.241, 3.839, 20.098], [0.802, 5.748, 21.816], [3.335, 2.242, 22.011], [6.097, 4.0, 23.768], [0.935, 2.345, 19.457], [3.657, 0.491, 23.824], [5.916, 2.253, 19.684], [1.961, 3.967, 20.164], [0.58, 3.108, 15.206], [1.684, 0.449, 17.893], [7.471, 0.496, 22.301], [4.593, 3.787, 20.1], [8.582, 5.746, 22.015], [6.096, 7.49, 23.764], [3.128, 7.104, 17.526], [7.468, 3.996, 22.296], [9.431, 7.727, 18.19], [4.803, 2.243, 23.4], [9.85, 9.766, 18.859], [6.057, 2.25, 21.817], [7.94, 10.061, 16.406], [0.847, 7.495, 23.777], [6.057, 9.239, 21.811], [2.219, 3.993, 22.295], [2.22, 0.492, 22.297], [0.205, 6.349, 12.223], [6.186, 8.294, 14.898], [4.529, 8.404, 14.444], [0.021, 5.715, 15.568], [0.852, 2.577, 13.513], [3.953, 9.789, 13.551], [5.124, 5.563, 19.456], [8.72, 5.662, 15.564], [7.106, 2.12, 17.996], [0.722, 7.354, 15.43], [1.474, 3.031, 17.55], [10.333, 8.01, 14.085], [2.444, 8.164, 11.899], [5.058, 3.384, 16.454], [9.21, 5.841, 18.783], [0.486, 9.783, 11.878], [3.748, 0.971, 13.993], [0.517, 7.581, 19.673], [1.894, 1.231, 14.026], [8.516, 6.038, 13.841], [6.216, 4.503, 17.835], [4.438, 1.852, 18.212], [8.255, 7.111, 16.486], [1.423, 4.179, 13.104], [9.568, 0.131, 12.437]]}, "structure_after_r2SCAN": {"cell_angstrom": [10.5, 10.5, 29.0], "elements": "Si O O O O O O Si O Si O O Si O Si Si O O O O O O O Si O Si Si Si O Si O O Si O Si O O O Si Si O O O O O O Si Si O O O O O O Si Si O O O O O Si Si O O O O Si O Si O Si Hf O O Hf O O Hf Hf Hf O O Hf O O Hf O O O O O O Hf Hf O O Hf O O O O O O O O Hf O O Hf O O Hf Hf O O Hf O O O O O O Hf O Hf O O O Hf O O O Hf Hf Hf Hf O O O O O Hf Hf O O Ge O Ge O Pa Ge O Ge O O O Pa O O Ge O O O O O O O Ge", "tags": "1110101010101110100110010101011000111110100101100001110011010011010000012111122211122211212122121112111211122212212212112221211112122121212122221111111111111111111111111", "positions_angstrom": [[6.82, 2.28, 13.898], [2.822, 10.384, 10.703], [8.737, 9.883, 13.683], [4.388, 4.452, 6.056], [5.502, 1.404, 14.372], [7.135, 4.186, 5.988], [1.385, 2.012, 11.417], [8.097, 5.47, 6.364], [7.145, 2.296, 12.292], [2.338, 1.19, 5.8], [6.598, 1.547, 9.774], [5.652, 2.505, 7.433], [5.912, 7.555, 9.598], [7.066, 6.442, 9.873], [8.77, 0.198, 15.09], [0.326, 8.301, 8.425], [8.696, 7.789, 11.833], [5.387, 7.601, 8.033], [7.51, 8.94, 6.966], [9.202, 2.209, 10.542], [10.291, 0.386, 15.567], [2.685, 3.723, 7.768], [7.8, 0.941, 7.557], [0.202, 2.744, 10.435], [9.202, 10.196, 5.411], [7.588, 2.441, 10.73], [0.176, 9.542, 5.742], [1.288, 5.104, 11.823], [9.549, 5.746, 5.663], [2.938, 1.427, 11.085], [0.453, 4.306, 10.683], [5.148, 8.707, 5.771], [6.307, 1.23, 8.205], [0.181, 9.492, 7.357], [1.797, 9.175, 10.97], [8.665, 4.043, 16.335], [9.428, 8.285, 9.31], [4.648, 7.277, 10.553], [7.339, 5.084, 9.088], [5.132, 10.328, 6.028], [7.982, 1.592, 14.794], [1.743, 5.409, 5.828], [5.978, 4.854, 8.269], [2.786, 5.592, 11.439], [0.517, 6.892, 7.635], [3.343, 2.153, 9.694], [3.636, 6.951, 11.774], [0.481, 6.482, 6.061], [0.49, 7.967, 5.275], [2.345, 2.781, 5.342], [3.814, 0.568, 5.482], [6.833, 8.828, 10.026], [1.487, 8.558, 9.503], [9.936, 1.702, 12.942], [2.765, 4.144, 6.198], [6.256, 7.944, 6.703], [7.518, 3.969, 10.215], [4.372, 6.938, 13.221], [8.501, 5.274, 7.939], [3.91, 1.736, 12.303], [6.557, 0.323, 5.365], [7.849, 10.387, 6.296], [8.404, 8.717, 10.504], [8.63, 10.265, 10.984], [1.267, 0.123, 5.17], [0.735, 2.407, 8.992], [5.297, 0.058, 7.653], [2.272, 2.344, 8.513], [1.971, 1.234, 7.383], [5.749, 4.013, 6.879], [7.004, 6.656, 6.084], [9.561, 6.984, 12.937], [10.245, 2.046, 23.238], [3.524, 6.247, 19.365], [0.647, 8.085, 16.79], [1.374, 9.294, 19.292], [2.112, 0.453, 20.123], [3.847, 3.795, 23.665], [2.405, 7.293, 22.143], [4.996, 5.543, 23.231], [8.649, 3.493, 18.288], [7.319, 0.452, 20.023], [3.911, 4.855, 16.989], [10.244, 5.545, 23.247], [6.245, 5.544, 21.646], [6.287, 0.293, 23.613], [8.277, 0.077, 18.313], [9.728, 1.627, 18.359], [9.096, 7.296, 23.674], [3.133, 8.654, 18.46], [9.099, 0.302, 23.673], [3.481, 0.614, 15.722], [9.097, 3.794, 23.669], [4.994, 9.041, 23.237], [3.985, 10.248, 17.45], [0.995, 9.038, 21.662], [5.896, 9.856, 17.642], [1.92, 4.388, 16.072], [5.437, 6.882, 17.723], [1.038, 3.797, 23.612], [2.468, 6.487, 15.375], [3.392, 3.195, 15.198], [10.196, 3.6, 19.648], [3.523, 9.042, 21.849], [4.109, 8.447, 16.036], [7.838, 8.36, 18.484], [1.452, 1.242, 16.076], [8.774, 2.046, 21.85], [1.039, 0.295, 23.612], [7.66, 7.295, 22.14], [6.421, 3.68, 14.621], [3.847, 7.293, 23.664], [10.246, 9.045, 23.249], [0.814, 5.296, 19.524], [8.774, 9.047, 21.862], [3.519, 5.544, 21.848], [6.644, 8.226, 16.755], [1.002, 2.044, 21.656], [1.612, 5.604, 17.699], [7.4, 3.666, 19.951], [0.993, 5.548, 21.66], [3.526, 2.042, 21.855], [6.288, 3.8, 23.612], [1.103, 2.141, 19.334], [3.848, 0.291, 23.668], [6.086, 2.066, 19.538], [2.124, 3.763, 20.013], [0.667, 2.941, 15.136], [1.831, 0.228, 17.751], [7.662, 0.296, 22.145], [4.755, 3.611, 19.939], [8.772, 5.546, 21.859], [6.287, 7.29, 23.608], [3.334, 6.899, 17.377], [7.658, 3.797, 22.14], [9.584, 7.527, 18.075], [4.994, 2.043, 23.244], [10.005, 9.554, 18.763], [6.248, 2.05, 21.661], [8.084, 9.878, 16.307], [1.038, 7.296, 23.621], [6.248, 9.04, 21.655], [2.409, 3.793, 22.139], [2.411, 0.292, 22.141], [0.296, 6.305, 12.147], [6.367, 8.158, 14.751], [4.708, 8.292, 14.311], [0.154, 5.555, 15.455], [0.945, 2.452, 13.442], [4.124, 9.679, 13.428], [5.361, 5.375, 19.373], [8.856, 5.482, 15.444], [7.281, 1.901, 17.878], [0.852, 7.199, 15.326], [1.629, 2.846, 17.429], [10.399, 7.891, 14.042], [2.501, 8.076, 11.87], [5.123, 3.185, 16.331], [9.379, 5.627, 18.636], [0.568, 9.711, 11.845], [3.862, 0.853, 13.898], [0.686, 7.362, 19.545], [2.001, 1.093, 13.915], [8.63, 5.882, 13.731], [6.316, 4.219, 17.725], [4.591, 1.646, 18.082], [8.398, 6.924, 16.372], [1.473, 4.091, 13.073], [9.646, 0.054, 12.368]]}, "run_times": ["melt and quench of 2 cells with the learned potential PET-MAD, 64 runs (169 atoms): 3,075 to 6,263 s each on 4 vCPUs (AMD EPYC, Intel Xeon).", "r²SCAN relaxation, 128 runs (169 atoms): 196 to 2,552 s each on 16 vCPUs (AMD EPYC, Intel Xeon).", "HSE06 single point, 4 runs (169 atoms): 433 to 587 s each on 16 vCPUs (AMD EPYC)."]}